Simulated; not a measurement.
{"formula": "Zn4SeS3", "space_group": "P-43m", "property": "electric field gradients and quadrupole couplings", "method": {"name": "r²SCAN", "program": "dft", "known_error": "In our tests on 74 crystals, 83 quadrupole couplings of various elements lay typically 10% from the measured ones, and within 25% four times in five, though small ones can be far off."}, "notes": ["The gradients are for atoms at rest. Vzz is the tensor's principal value of largest size. A coupling is the size of eQVzz/h, for the isotope's tabulated quadrupole moment Q (Stone, IAEA, INDC(NDS)-0833, 2021).", "The remaining notes are on the crystal's structure and ground state.", "The gap in r²SCAN is typically 20 to 30% too narrow, by our tests."], "values": {"sites": {"Zn": {"Vzz_1e21_V_per_m2": 0.4, "asymmetry": 0.0, "Vzz_axis": "along ⟨111⟩ (towards a neighbouring Se)", "isotope": "67Zn", "quadrupole_coupling_size_MHz": 1.19, "highest_NQR_line_MHz": 0.358}, "Se": {"Vzz_1e21_V_per_m2": 0.0}, "S": {"Vzz_1e21_V_per_m2": 1.5, "asymmetry": 0.0, "isotope": "33S", "quadrupole_coupling_size_MHz": 2.51, "highest_NQR_line_MHz": 1.26}}}, "structure": {"cell": {"a": 5.459}, "sites": [["Zn", "4e", 0.2563, 0.2563, 0.2563], ["Se", "1a", 0, 0, 0], ["S", "3c", 0, 0.5, 0.5]], "relaxed_in": "r²SCAN", "starting_structure": "an ordered model of a disordered alloy, made by putting other elements into a structure from the Materials Project or the Crystallography Open Database and relaxing it with the learned potential PET-OMat"}, "ground_state": {"method": "r²SCAN", "program": "dft", "energy_above_hull_meV_per_atom": 8, "magnetic_order": "none"}, "notes_on_the_results": {"notes": ["Among the atoms of Zn, Vzz lies along 4 different directions."]}, "run_times": {"this_property": ["r²SCAN single point with electric field gradients (8 atoms, 256 k-points): 4 s on 4 vCPUs (AMD EPYC)."]}}